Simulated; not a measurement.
{"series": "A radical breaks one of a surface atom's bonds (the etchant: H; the surface: Si₀.₅Ge₀.₅(100)-(2×1), with one Cl on each dimer atom; the site: 2; the atom's end groups at first: Cl; the atom that the radical attacks: the reacting one; the kind of bond: one to the solid; the earlier steps' gas: Cl₂)", "what_changes": "the number of earlier steps on that atom, and where an atom has unlike bonds the one that breaks", "about": "These values are gathered from the members' own records, and the series may have further members that aren't given here. A pair of members is compared in the methods that have both. The methods disagree on it if two put it in opposite orders, each by more than any stated margin, and it's otherwise too close to tell if one is within that margin. Signs are counted likewise. A percentage is null where the mean size is within the margin. Agreement between methods doesn't show that they're right.", "quantities": [{"quantity": "the reaction energy, in eV", "methods_and_checks": ["Plane-wave PAW DFT on slabs in the DFT code, with no zero-point terms. A learned potential proposed the structures, r²SCAN+rVV10 converged them, and any other method is a single point on those. For five abstractions of H from silanes and germane by H or Br atoms in the gas, whose measured activation energies are 0.03 to 0.22 eV, r²SCAN+rVV10 and HSE06-D3(BJ) gave no barrier, and CCSD(T) on r²SCAN+rVV10's paths was 67% too low, so all missed our mark. The highest step of one atom's removal didn't predict the measured activation energies of eight whole etches of Si and SiO₂, and missed our mark. Three of those, all by halogens or their atoms, had a stage for which no path to a stable product was found, and the other five were off by 0.8 eV on average (about 80%). RPBE has no dispersion term, so can put a state that dispersion binds, as it does a large adsorbed molecule, far too high. The methods' agreement is therefore also counted without it."], "members": [{"member": "0, (*Si)₂(*SiCl)GeCl, bond to *SiCl (a dimer bond)", "note": "Its own record lists a doubt. A search for the etchant's first reaction there has a record of its own. It's to the lowest product found.", "r²SCAN+rVV10": -1.15, "HSE06-D3(BJ)": -1.09, "rev-vdW-DF2": -1.23, "RPBE": -0.84}, {"member": "1, (*Si)₂GeCl₂, bond to *Si (a back bond)", "note": "Its own record lists a doubt. Its layer is crowded, and the value includes that strain or its relief. It's to the lowest product found. The first search's product gives -1.97 eV in r²SCAN+rVV10.", "r²SCAN+rVV10": -2.13, "HSE06-D3(BJ)": -2.04, "rev-vdW-DF2": -2.08, "RPBE": -1.99}, {"member": "2, (*Si)GeCl₃, bond to *Si (a back bond)", "note": "Its own record lists a doubt. A search for the etchant's first reaction there has a record of its own. Earlier steps left its group in a pit, and the value includes the relief of any strain there. Its layer is crowded, and the value includes that strain or its relief. It's to the lowest product found.", "r²SCAN+rVV10": -2.93, "HSE06-D3(BJ)": -2.74, "rev-vdW-DF2": -2.92, "RPBE": -4.64}], "agreement": {"margin": 0.03, "all methods but RPBE": {"on_each_member's_sign": {"agree": 3, "disagree": 0}, "on_each_pair's_order": {"agree": 3, "disagree": 0}}, "all methods": {"on_each_member's_sign": {"agree": 3, "disagree": 0}, "on_each_pair's_order": {"agree": 3, "disagree": 0}}, "HSE06-D3(BJ) against r²SCAN+rVV10": {"on_each_member's_sign": {"agree": 3, "disagree": 0}, "on_each_pair's_order": {"agree": 3, "disagree": 0}, "mean_difference": 0.113, "mean_absolute_difference_as_percent_of_the_mean_size": 5.5, "mean_absolute_difference_in_changes_between_members_as_percent_of_their_mean_size": 7.3}, "rev-vdW-DF2 against r²SCAN+rVV10": {"on_each_member's_sign": {"agree": 3, "disagree": 0}, "on_each_pair's_order": {"agree": 3, "disagree": 0}, "mean_difference": -0.00667, "mean_absolute_difference_as_percent_of_the_mean_size": 2.3, "mean_absolute_difference_in_changes_between_members_as_percent_of_their_mean_size": 7.3}, "RPBE against r²SCAN+rVV10": {"on_each_member's_sign": {"agree": 3, "disagree": 0}, "on_each_pair's_order": {"agree": 3, "disagree": 0}, "mean_difference": -0.42, "mean_absolute_difference_as_percent_of_the_mean_size": 34.8, "mean_absolute_difference_in_changes_between_members_as_percent_of_their_mean_size": 113.5}}}]}